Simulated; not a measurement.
{"formula": "Zn3PCl3", "space_group": "Pm", "property": "refractive index and optical absorption", "method": {"name": "r²SCAN+rVV10 by independent particles, moved to HSE06's gap, without excitons, local fields, phonons or spin–orbit coupling", "program": "dft", "known_error": "In our tests on 54 crystals with direct gaps over 1.2 eV, it missed the refractive index measured below the gap by 3% on average, while Abbe numbers were about a quarter too high, and absorption near the edge was often only half the measured."}, "notes": ["The onsets share the error of HSE06's gap. In our tests on 150 semiconductors to which it gave 1 to 4 eV, HSE06 missed the measured gap by 0.3 eV on average, and was up to about 1 eV too narrow in ionic ones.", "The remaining notes are on the crystal's structure and ground state.", "The gap in r²SCAN+rVV10 is typically 20 to 30% too narrow, by our tests."], "caution": "The crystal's structure or ground state is in some doubt; see the notes after the results.", "structure": {"cell": {"a": 6.364, "b": 3.927, "c": 6.586, "beta": 88.13}, "sites": [["Zn", "1a", 0, 0, 0], ["Zn", "1a", 0.5054, 0, 0.7334], ["Zn", "1b", 0.0517, 0.5, 0.5551], ["P", "1a", 0.155, 0, 0.6868], ["Cl", "1a", 0.6425, 0, 0.0517], ["Cl", "1b", 0.1031, 0.5, 0.1896], ["Cl", "1b", 0.6628, 0.5, 0.5694]], "relaxed_in": "r²SCAN+rVV10", "starting_structure": "a calculated one, made by putting other elements into a structure from the Materials Project or the Crystallography Open Database and relaxing it with the learned potential PET-OMat"}, "values": {"refractive_index_at_long_wavelengths": 2.03, "electronic_permittivity": 4.12, "refractive_index_at_589_nm": 2.1, "refractive_index_at_589_nm_by_polarisation": {"at 27° from c": 2.08, "at 26° from a": 2.1, "along b": 2.13}, "birefringence_at_long_wavelengths": 0.039, "birefringence_at_589_nm": 0.048, "abbe_number": null, "onset_of_direct_absorption_at_1_per_μm_eV": 3.6, "onset_above_band_gap_eV": 0.86, "onset_of_direct_absorption_at_10_per_μm_eV": 4.36, "direct_absorption_at_589_nm_per_μm": 0, "efficiency_of_an_ideal_solar_cell_0.5_μm_thick_by_direct_absorption_percent": 2.5}, "ground_state": {"method": "r²SCAN+rVV10", "program": "dft", "energy_above_hull_meV_per_atom": 3, "magnetic_order": "none"}, "notes_on_the_results": {"notes": ["Every transition is moved up by 0.66 eV, which makes the least direct gap 2.74 eV, as in HSE06. That is also its band gap.", "The transition across r²SCAN+rVV10's least direct gap, at Γ, is weak: its Kane energy 2|p|²/m is 0.48 eV, as a mean over polarisations. The first transition at that point whose mean Kane energy is 1 eV or more lies 0.85 eV higher.", "Direct absorption that is under 1 per μm, but can still matter in a thick piece, begins at the least direct gap of 2.74 eV.", "Some polarisation reaches 1 per μm at 3.42 eV, and at 3.90 eV all of them do, a spread of 0.49 eV. The first polarisation lies along b and the last at 23° from a, 90° apart.", "Up to 10 eV, the mean ε₂, smoothed by 0.1 eV, has peaks of 5.9 at 6.1 eV and 5.2 at 7.6 eV.", "The mean index rises by 0.0598 from 656 to 486 nm, for an Abbe number of 18.5, which doesn't count, since the crystal absorbs at or near those wavelengths.", "Sunlight (AM1.5G) offers 3.6 mA/cm² above the band gap of 2.74 eV, of which a film 500 nm thick on a mirror, with no reflection at its front, absorbs 1.1. With only the radiative loss of a perfect absorber with that gap, a film's efficiency would be 2.5%.", "The remaining notes are on the crystal's structure and ground state.", "Learned potentials relaxed some other structures of this formula and put them higher, and DFT didn't calculate them, so one may still be lower."]}, "run_times": {"this_property": ["HSE06 single point with band energies (7 atoms, 54 k-points, bands at 3 k-points): 11 s on 16 vCPUs (Intel Xeon).", "r²SCAN+rVV10 single point with independent-particle optics (7 atoms, 90 k-points, 45-point k-mesh for the optics, 62 bands, k·p interpolation between the k-points): 30 s on 4 vCPUs (Intel Xeon).", "r²SCAN+rVV10 single point with independent-particle optics (7 atoms, 90 k-points, 1 k-point for the optics, 13 empty bands): 31 s on 4 vCPUs (Intel Xeon).", "Together these used 7.0 vCPU-minutes."]}}